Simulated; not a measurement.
{"formula": "K4SrU3O12", "space_group": "Im-3m", "property": "Bader charges", "method": {"name": "r²SCAN, with Bader's analysis of the density", "program": "our DFT code", "known_error": "In our tests on over 100 crystals, our DFT code's and VASP's mean charges of an element differed by 0.01 e in the median, and by about 0.3 e at most, in perchlorates, where our DFT code's match a calculation with all the electrons."}, "notes": ["Sites are numbered by element in the order of the structure's list, and are given only where an element's atoms differ by 0.05 e or more.", "A Bader charge is not an oxidation state: in a salt it's usually smaller, and in an alloy it also counts how the atoms share the space.", "Our own script averages the atoms' charges, and gives any maximum of the density on a bond between two like atoms of a non-metal or metalloid to those atoms.", "The values leave out spin–orbit coupling.", "The remaining notes are on the crystal's structure and ground state.", "Where empty 5f levels set the gap, that in r²SCAN can be far narrower than a hybrid functional's, and we haven't tested it against measurement.", "With spin–orbit coupling a gap in r²SCAN is usually too narrow, so it needn't be nearer the real one than the gap without."], "values": {"mean_charges_e": {"K": 0.87, "Sr": 1.64, "U": 2.99, "O": -1.17}, "charges_of_unlike_sites_e": {"O1": -1.2, "O2": -1.15}, "mean_basin_volumes_Å3": {"K": 19.3, "Sr": 16.2, "U": 14.3, "O": 16.1}}, "structure": {"cell": {"a": 8.702}, "sites": [["K", "8c", 0.25, 0.25, 0.25], ["Sr", "2a", 0, 0, 0], ["U", "6b", 0, 0.5, 0.5], ["O", "12d", 0.25, 0, 0.5], ["O", "12e", 0.2785, 0, 0]], "relaxed_in": "r²SCAN", "starting_structure": "a measured one from the Crystallography Open Database"}, "ground_state": {"method": "r²SCAN", "program": "our DFT code", "energy_above_hull_meV_per_atom": 0, "magnetic_order": "none"}, "run_times": {"this_property": ["Our DFT code, r²SCAN single point with Bader charges (20 atoms, 5×5×5 k-mesh): 24 s on 4 vCPUs (AMD EPYC)."]}}